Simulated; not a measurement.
{"formula": "CsTlGeBr2Cl2", "space_group": "I4mm", "property": "band gap", "method": {"name": "HSE06, without phonons or spin–orbit coupling, but for the values that name the coupling", "program": "dft", "known_error": "In our tests on 150 semiconductors to which it gave 1 to 4 eV, HSE06 missed the measured gap by 0.3 eV on average, and was up to about 1 eV too narrow in ionic ones."}, "notes": ["The change that spin–orbit coupling makes to the gap is from HSE06 made self-consistent with it.", "If this is a halide perovskite, its gap with the coupling is far too narrow: in our tests by 0.5 eV with germanium, and in static cubic cells by 1.1 to 2.1 with tin and 1.5 with lead.", "Coordinates of k are in the reciprocal axes of the conventional cell."], "values": {"band_gap_eV": 2.16, "gap_type": "direct", "valence_top_at": "zone-boundary point k = (0.5, 0.5, 0)", "conduction_bottom_at": "zone-boundary point k = (0.5, 0.5, 0)", "least_direct_gap_eV": 2.16, "band_gap_with_spin_orbit_eV": 2.11, "least_direct_gap_with_spin_orbit_eV": 2.11}, "structure": {"cell": {"a": 5.188, "c": 17.107}, "sites": [["Cs", "2a", 0, 0, 0], ["Tl", "2a", 0, 0, 0.277], ["Ge", "2a", 0, 0, 0.642], ["Br", "2a", 0, 0, 0.4619], ["Br", "2a", 0, 0, 0.7952], ["Cl", "4b", 0, 0.5, 0.1429]], "relaxed_in": "r²SCAN+rVV10", "starting_structure": "a calculated one from the Open Quantum Materials Database"}, "ground_state": {"method": "r²SCAN+rVV10", "program": "dft", "energy_above_hull_meV_per_atom": 42, "band_gap_eV": 1.71, "band_gap_with_spin_orbit_eV": 1.65, "magnetic_order": "none"}, "notes_on_the_results": {"notes": ["The valence bands are as high at the zone-boundary point k = (0.5, 0.5, 0.5), to within 0.01 eV."]}, "run_times": {"this_property": ["HSE06 single point with band energies, 2 runs (7 atoms, bands at 2 k-points): 15 s (25 k-points) and 22 s (75 k-points) on 16 vCPUs (Intel Xeon).", "HSE06+SOC single point with band energies (7 atoms, 25 k-points, bands at 2 k-points): 94 s on 16 vCPUs (Intel Xeon).", "Together these used 35 vCPU-minutes."]}}